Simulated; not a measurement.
{"formula": "Cs3Sr2NpO6", "space_group": "C2/m", "property": "relaxed structure and formation energy", "method": {"name": "r²SCAN", "program": "dft", "known_error": "On compounds of Pa to Cm in our tests, with or without rVV10, it missed over 50 measured formation enthalpies by 0.07 to 0.08 eV per atom and 147 volumes by 2.2% on average."}, "notes": ["A learned potential took the relaxation's first steps, and DFT finished it. No distortion of lower symmetry was looked for, except any that an order of spins or orbitals brings, so the crystal may be unstable against one.", "The values with spin–orbit coupling rest on a further run, with no atom moved and the spins started along c. All the others leave it out. With Pa to Cm we haven't tested the coupling's effect on the formation energy against measurement, and it can differ much between functionals and between programs.", "The hull is built from a list of measured and predicted phases of these elements, in the same method. Most of those were relaxed by a learned potential and then loosely by DFT, which in a few left the potential's cell as it was.", "In our tests the cohesive energies of Th to Cm missed by up to 1 eV per atom.", "A label such as Cs1 counts that element's sites, in the structure's order.", "The formation energy is relative to bcc Cs, fcc Sr (ferromagnetic in r²SCAN, unlike the real metal; the moments lower that metal by about 8 meV per Sr atom), α-Np and O₂ molecules.", "Our list of phases has no other structure of this formula, so none was compared.", "A partly filled 5f shell has several states in r²SCAN, and a calculation can end in one that is up to 0.1 eV per atom above the lowest, with another gap and another ranking of the magnetic orders.", "The moments on neptunium are the spins alone, without the orbital moment, which opposes the spin and is usually as large or larger. The real moments on neptunium, and their order, may be quite different, or they may vanish.", "Neptunium has no stable isotope, so this crystal is radioactive.", "r²SCAN can choose the wrong magnetic order, or give one to a crystal that really has none."], "caution": "Some of these results are doubtful; see the notes after them.", "structure": {"cell": {"a": 6.418, "b": 11.036, "c": 7.152, "beta": 107.36}, "sites": [["Cs", "2a", 0, 0, 0], ["Cs", "4g", 0, 0.3318, 0], ["Sr", "4h", 0, 0.1643, 0.5], ["Np", "2d", 0, 0.5, 0.5], ["O", "4i", 0.264, 0, 0.6793], ["O", "8j", 0.1979, 0.3576, 0.6676]], "relaxed_in": "r²SCAN", "before_relaxation": {"source": "a calculated one from the Alexandria database", "space_group": "C2/m", "cell": {"a": 6.448, "b": 11.148, "c": 7.202, "beta": 107.12}, "sites": [["Cs", "2a", 0, 0, 0], ["Cs", "4g", 0, 0.3318, 0], ["Sr", "4h", 0, 0.1662, 0.5], ["Np", "2d", 0, 0.5, 0.5], ["O", "4i", 0.27, 0, 0.6751], ["O", "8j", 0.1997, 0.3572, 0.6695]]}}, "values": {"formation_energy_eV_per_atom": -2.593, "energy_above_hull_meV_per_atom": 3, "cohesive_energy_eV_per_atom": 4.85, "band_gap_eV": 1.05, "gap_is_direct": false, "least_direct_gap_eV": 1.11, "density_g_per_cm3": 6.23, "volume_Å3_per_atom": 20.15, "magnetic_order": "ferromagnetic", "kind_of_order_is_decided_in_this_method": false, "net_moment_μB_per_formula_unit": 2.0, "formation_energy_with_spin_orbit_eV_per_atom": -2.608, "band_gap_with_spin_orbit_eV": 1.0, "dimensions_of_bonding": 3, "is_polar": false, "nearest_neighbours_Å": {"Np–O": 2.15, "Sr–O": 2.55, "Cs–O": 2.99}, "neighbours": {"Cs1": "6 O (4 at 3.02 and 2 at 3.23 Å)", "Cs2": "6 O (2 at 2.99, 2 at 3.02 and 2 at 3.32 Å)", "Sr": "6 O (2 at 2.55, 2 at 2.58 and 2 at 2.59 Å) [SrO₆ octahedron, angles 69 to 101°]", "Np": "6 O (4 at 2.15 and 2 at 2.26 Å) [NpO₆ octahedron, angles 86 to 94°]", "O1": "1 Np at 2.26 Å, 2 Sr at 2.55 Å and 3 Cs (2 at 2.99 and 1 at 3.23 Å)", "O2": "1 Np at 2.15 Å, 2 Sr at 2.58 and 2.59 Å and 3 Cs (2 at 3.02 and 1 at 3.32 Å)"}, "shortest_distances_of_other_pairs_Å": {"Sr–Sr": 3.63, "Cs–Cs": 3.66, "Sr–Np": 3.69}, "lowest_mixture_of_other_formulas": [{"formula": "Cs4NpO5", "space_group": "I4/m", "share_of_atoms": 0.556, "formation_energy_eV_per_atom": -2.324, "structure_is_by_analogy": true}, {"formula": "SrO", "space_group": "Fm-3m", "share_of_atoms": 0.222, "formation_energy_eV_per_atom": -2.976, "structure_is_from": "the Materials Project"}, {"formula": "Sr2NpO4", "space_group": "Pbam", "share_of_atoms": 0.194, "formation_energy_eV_per_atom": -3.312, "structure_is_from": "OQMD"}, {"formula": "Cs", "share_of_atoms": 0.028}], "energy_above_that_mixture_meV_per_atom": 3}, "notes_on_the_results": {"notes": ["The lowest orders that were compared lie within 1 meV per magnetic atom of each other, so in this method the crystal would order only below about 10 K, if at all, unless other pairs of spins couple more strongly.", "Through its 6 O, Sr shares edges with 3 Sr and 3 Np. Through its 6 O, Np shares edges with 6 Sr. That count leaves out Cs.", "The magnetic order is undecided, since the lowest states are too close to rank with confidence.", "The gap depends on the order: in r²SCAN and on the same k-points, another state, with opposed spins and no net moment, has a gap that is 0.08 eV wider.", "The band gap is indirect, from the zone-boundary point k = (0, 1, 0) to Γ. Both edges of the gap belong to the majority spin. The least direct gap within one spin lies at Γ. r²SCAN puts the filled 5f levels of neptunium too high and the empty ones too low, so the real gap may be much wider than r²SCAN's, as it was by 1.5 to 2 eV in our tests of three dioxides. Here k is in the reciprocal axes of the conventional cell."]}, "run_times": {"relaxation_and_ground_state": ["The learned potential PET-OMat, first guess at the structure, which DFT may not use (12 atoms): 7 s on 4 vCPUs (AMD EPYC).", "r²SCAN single point, 8 runs: from 7 s (12 atoms, 36 k-points, light settings) to 2.1 min (24 atoms, 20 k-points, spin-polarised, light settings) on 4 vCPUs (Intel Xeon), summing to 6.2 min.", "r²SCAN single point, 11 runs (spin-polarised): from 23 s (12 atoms, 180 k-points) to 2.7 min (24 atoms, 90 k-points) on 16 vCPUs (Intel Xeon), summing to 8.5 min.", "r²SCAN relaxation (12 atoms, 84 k-points, spin-polarised, 8 steps): 89 s on 16 vCPUs (Intel Xeon).", "r²SCAN single point with band energies, 2 runs (12 atoms, 180 k-points, spin-polarised): 34 s (bands at 20 k-points) and 61 s (bands at 109 k-points) on 16 vCPUs (Intel Xeon).", "r²SCAN single point with band energies (12 atoms, 3×3×3 k-mesh, bands at 14 k-points, spin-polarised): 28 s on 4 vCPUs (Intel Xeon).", "r²SCAN+SOC single point with band energies (12 atoms, 3×3×3 k-mesh, bands at 14 k-points): 75 s on 16 vCPUs (Intel Xeon).", "Together these used 3.9 vCPU-hours."]}}